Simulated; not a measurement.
{"formula": "Na3LiWO5", "space_group": "P-1", "property": "relaxed structure and formation energy", "method": {"name": "r²SCAN", "program": "dft", "known_error": "On oxides and halides in our tests, it missed measured formation enthalpies by 0.07 eV per atom and volumes by 1% on average. Its competing phases and elements may have used any of our builds. Put on one zero, their energies agreed within 0.13 meV per atom in nine of ten, but about one magnetic run in fifty ended in another state."}, "notes": ["A learned potential took the relaxation's first steps, and DFT finished it. No distortion of lower symmetry was looked for, except any that an order of spins or orbitals brings, so the crystal may be unstable against one.", "The values with spin–orbit coupling rest on a further run, with no atom moved. All the others leave it out.", "The hull is built from a list of measured and predicted phases of these elements, in the same method. Most of those were relaxed by a learned potential and then loosely by DFT, which in a few left the potential's cell as it was.", "In our tests the cohesive energies of 22 transition metals missed by 0.4 eV per atom on average, and a compound carries its elements' errors in proportion.", "A label such as Na1 counts that element's sites, in the structure's order.", "The formation energy is relative to bcc Na, bcc Li, bcc W and O₂ molecules.", "Our list of phases has no other structure of this formula, so none was compared.", "In a wide-gap oxide of Ti, V, Nb, Ta, Mo or W, the gap in r²SCAN is typically 0 to 15% below the measured edge of absorption, by our tests."], "values": {"formation_energy_eV_per_atom": -2.232, "energy_above_hull_meV_per_atom": 0, "cohesive_energy_eV_per_atom": 4.93, "band_gap_eV": 3.95, "gap_is_direct": true, "least_direct_gap_eV": 3.95, "density_g_per_cm3": 4.98, "volume_Å3_per_atom": 11.32, "magnetic_order": "none", "formation_energy_with_spin_orbit_eV_per_atom": -2.226, "band_gap_with_spin_orbit_eV": 3.85, "least_direct_gap_with_spin_orbit_eV": 3.85, "dimensions_of_bonding": 3, "is_polar": false, "nearest_neighbours_Å": {"W–O": 1.82, "Li–O": 1.99, "Na–O": 2.24}, "neighbours": {"Na1": "6 O (2 at 2.34, 1 at 2.35 and 3 at 2.36 Å) [NaO₆ octahedron, angles 72 to 105°]", "Na2 and Na3": "6 O at 2.24 to 2.69 Å", "Li": "5 O at 1.99 to 2.16 Å [distorted LiO₅ square pyramid]", "W": "6 O at 1.82 to 2.16 Å [WO₆ octahedron, uneven bonds, angles 76 to 99°]", "O1 and O2": "1 W at 1.87 to 1.91 Å, 1 Li at 2.09 to 2.16 Å and 4 Na at 2.31 to 2.53 Å", "O3": "1 W at 1.91 Å, 2 Li at 1.99 and 2.16 Å and 3 Na (1 at 2.35, 1 at 2.36 and 1 at 2.44 Å)", "O4": "2 W at 2.03 and 2.16 Å, 1 Li at 2.08 Å and 3 Na (2 at 2.36 and 1 at 2.69 Å)", "O5": "1 W at 1.82 Å and 4 Na at 2.24 to 2.36 Å"}, "shortest_distances_of_other_pairs_Å": {"Li–Li": 2.72, "Na–Li": 2.97, "Li–W": 2.98, "Na–Na": 2.98, "Na–W": 3.17, "W–W": 3.3}, "lowest_mixture_of_other_formulas": [{"formula": "Na4WO5", "space_group": "P-1", "share_of_atoms": 0.75, "formation_energy_eV_per_atom": -2.176, "structure_is_from": "the Materials Project"}, {"formula": "Li4WO5", "space_group": "P-1", "share_of_atoms": 0.25, "formation_energy_eV_per_atom": -2.394, "structure_is_by_analogy": true}], "energy_above_that_mixture_meV_per_atom": -2}, "structure": {"cell": {"a": 5.612, "b": 5.996, "c": 7.48, "alpha": 76.5, "beta": 71.82, "gamma": 73.55}, "sites": [["Na", "2i", 0.019, 0.2466, 0.4896], ["Na", "2i", 0.174, 0.0541, 0.1143], ["Na", "2i", 0.2009, 0.5477, 0.0995], ["Li", "2i", 0.3901, 0.8574, 0.6556], ["W", "2i", 0.4007, 0.3392, 0.7077], ["O", "2i", 0.1472, 0.1676, 0.772], ["O", "2i", 0.1518, 0.6201, 0.7749], ["O", "2i", 0.3455, 0.9202, 0.3931], ["O", "2i", 0.3492, 0.4496, 0.4236], ["O", "2i", 0.4879, 0.2686, 0.9325]], "relaxed_in": "r²SCAN", "before_relaxation": {"source": "a calculated one from the Materials Project", "space_group": "P-1", "cell": {"a": 5.719, "b": 6.109, "c": 7.674, "alpha": 76.51, "beta": 71.5, "gamma": 73.43}, "sites": [["Na", "2i", 0.0197, 0.2452, 0.4895], ["Na", "2i", 0.1772, 0.0538, 0.113], ["Na", "2i", 0.2025, 0.5485, 0.0964], ["Li", "2i", 0.386, 0.86, 0.6552], ["W", "2i", 0.3986, 0.3404, 0.7033], ["O", "2i", 0.1463, 0.1657, 0.7722], ["O", "2i", 0.1497, 0.6206, 0.7739], ["O", "2i", 0.3449, 0.9214, 0.3932], ["O", "2i", 0.3493, 0.4474, 0.4276], ["O", "2i", 0.4879, 0.2717, 0.9274]]}}, "notes_on_the_results": {"notes": ["Through its 6 O, Na1 shares edges with 6 Na, 3 Li and 3 W, and corners with 2 Na (Na–O–Na 162 to 165°), 2 Li and 2 W. Through its 6 O, Na2 shares edges with 7 Na, 1 Li and 2 W, and corners with 3 Na (Na–O–Na 153 to 165°), 3 Li and 2 W. Through its 6 O, Na3 shares edges with 7 Na and 3 W, and corners with 3 Na (Na–O–Na 153 to 162°), 4 Li and 1 W. Through its 5 O, Li shares edges with 4 Na, 1 Li and 3 W, and corners with 9 Na. Through its 6 O, W shares edges with 8 Na, 3 Li and 1 W, and corners with 5 Na.", "The relaxed crystal is itself among the listed phases, one from the Materials Project, and the Materials Project or the COD lists a sample in its space group.", "No moments survive from a start with parallel spins.", "The band gap is direct, at the zone-boundary point k = (0.5, 0, 0). Here k is in the reciprocal axes of the conventional cell."]}, "run_times": {"relaxation_and_ground_state": ["The learned potential PET-MAD, first guess at the structure, which DFT may not use (20 atoms): 13 s on 4 vCPUs (AMD EPYC).", "r²SCAN single point, 2 runs (20 atoms): 10 s (48 k-points, spin-polarised) and 12 s (196 k-points) on 16 vCPUs (AMD EPYC).", "r²SCAN single point (20 atoms, 32 k-points): 12 s on 4 vCPUs (AMD EPYC).", "r²SCAN relaxation (20 atoms, 48 k-points, 7 steps): 12 s on 16 vCPUs (AMD EPYC).", "r²SCAN single point with band energies, 2 runs (20 atoms, 48 k-points): 7 s (bands at 39 k-points) and 14 s (bands at 156 k-points) on 16 vCPUs (AMD EPYC).", "r²SCAN+SOC single point with band energies (20 atoms, 32 k-points, bands at 13 k-points): 11 s on 16 vCPUs (AMD EPYC).", "Together these used 19 vCPU-minutes."]}}